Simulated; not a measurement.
{"formula": "Hg2(AsO4)F", "space_group": "C2/c", "property": "point defect", "of": {"defect": "Mo on As's site"}, "method": {"name": "HSE06 supercell at one k-point, with the atoms held where r²SCAN left them after a search in PBEsol, and corrected for its size", "program": "VASP 6.6.1, with our DFT code for the band gap and the permittivities, and pydefect 0.10.1 for the correction"}, "notes": ["Charges from +1 to −1 were calculated, in a supercell of 96 atoms whose images lie 11.8 Å apart. There, at one mean-value k-point, away from Γ, VASP relaxed nine defect structures with PBEsol, and then, with r²SCAN, the best at each charge that the defect held. A relaxation stops, often at its first step in the second functional, once it is predicted to gain under 4 meV more in the first or 8 meV in the second, and that gain is counted. One that runs out of steps may have up to 50 meV left. The size correction (after Kumagai and Oba) uses a static permittivity of 10.7 to 15.9 by axis.", "Only the nearest neighbours are listed, so longer bonds may be left out.", "A shallow level's depth isn't the hybrid's own, since the model takes its mass and permittivity from the study in r²SCAN.", "The remaining notes are on the crystal's structure and ground state.", "The gap in r²SCAN is typically 20 to 30% too narrow, by our tests."], "caution": "Some of these results are doubtful; see the notes after them.", "values": {"host_band_gap_eV": 2.21, "stable_charges": [1, 0], "transition_levels": [{"charges": "+1/0", "above_valence_band_eV": 2.18, "below_conduction_band_eV": 0.03, "kind": "shallow donor"}]}, "structure": {"cell": {"a": 14.915, "b": 6.748, "c": 11.815, "beta": 124.04}, "sites": [["Hg", "8f", 0.0527, 0.2473, 0.4868], ["Hg", "8f", 0.1518, 0.3871, 0.8414], ["As", "8f", 0.1777, 0.1076, 0.3053], ["O", "8f", 0.0852, 0.0593, 0.1381], ["O", "8f", 0.1358, 0.2995, 0.3575], ["O", "8f", 0.1878, 0.0847, 0.904], ["O", "8f", 0.2034, 0.3414, 0.6752], ["F", "8f", 0.0124, 0.4147, 0.8913]], "relaxed_in": "r²SCAN", "starting_structure": "a guess, made by putting other elements into another crystal's structure, and relaxing or resizing it with learned potentials"}, "ground_state": {"method": "r²SCAN", "program": "our DFT code", "energy_above_hull_meV_per_atom": 0, "magnetic_order": "none"}, "notes_on_the_results": {"notes": ["VASP then ran HSE06 on two of the defect's structures and on the perfect cell, with the atoms held. Those are the states that were stable in r²SCAN or might become so, with any other spin that lay lowest in PBEsol but that neither of the two could hold, and the hybrid hasn't tested any other charge. The valence-band top is the perfect cell's highest level, moved by r²SCAN's step from its k-point to the true top, and the gap of 2.2 eV is HSE06's by our DFT code. These values leave out spin–orbit coupling, which narrows the ground state's gap by 0.05 eV.", "As the Fermi level rises through the gap, the defect's charge goes from +1 to 0. (+1/0) is shallow: no deeper state of its electron was found, and a hydrogen-like model with a calculated band mass of 0.33 free-electron masses binds it by roughly 0.03 eV. No negative state was found to be stable in the gap.", "Counting from the valence-band top, the study from r²SCAN's energies, in the same gap, has (+1/0) shallow, about 0.03 eV from the conduction-band bottom by a hydrogen-like model.", "At a charge of +1, it has 4 O at 1.78 Å, where As had 4 O at 1.69 Å.", "In HSE06 some of the charge is in a band at a charge of 0, so that state is left out.", "At a charge of +1, HSE06 leaves a force of 0.9 eV/Å, net of any in the perfect cell, on an atom, so that state might gain up to some tenths of an eV by relaxing.", "Where Mo has a partly filled d or f shell, its levels are less sure, since its structures and spins come from semilocal functionals, and a hybrid too can misplace such a shell. At a charge of −1 the extra electrons spread widely from each of the search's usual starting structures that settled in PBEsol, whose conduction band lies too low. So three distorted starting structures were relaxed again at a k-point where that band lies 0.75 eV higher. The lowest structure that kept those electrons localised was relaxed in r²SCAN at the usual k-point, and kept them there too.", "These further numbers aren't settled. A state at a charge of 0 isn't counted, since some of the charge is in a band. If it is counted, then by HSE06's own states, at +1 and 0, (+1/0) lies 0.20 eV inside the conduction band. The energy of so spread an electron depends on the cell. At its one k-point, the perfect crystal's lowest empty level lies 0.41 eV above the conduction-band bottom, and the electron gains up to 0.09 eV by exchange with itself."], "on_the_method": {"known_error": "Twenty donors' levels were 0.13 eV from measured ones on average, but the eight deeper than 0.1 eV were 0.3 off and the worst 1.2."}}, "run_times": {"this_property": ["Our DFT code, r²SCAN single point (32 atoms, 24 k-points): 27 s on 4 vCPUs (Intel Xeon).", "Our DFT code, r²SCAN single point (32 atoms, 72 k-points): 18 s on 16 vCPUs (Intel Xeon).", "Our DFT code, HSE06 single point with band energies (32 atoms, 45 k-points, bands at 1 k-point): 8.7 min on 32 vCPUs (Intel Xeon).", "Our DFT code, r²SCAN single point with band energies (32 atoms, 45 k-points, bands at 4 k-points): 13 s on 16 vCPUs (AMD EPYC).", "Our DFT code, r²SCAN DFPT Γ-point phonons, permittivity and Born charges with their ground state (32 atoms, 60 k-points, further k-points of its own for the field's response): 14 min on 16 vCPUs (Intel Xeon).", "pydefect, finite-size charge corrections, 10 runs: 2 to 4 s each on 4 vCPUs, summing to 23 s.", "Its runs, timed or not, include those on the perfect crystal, and the semilocal search for the defect's structures."]}}